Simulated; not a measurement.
{"formula": "AgCrP2Se6", "space_group": "C2", "property": "relaxed structure and formation energy", "method": {"name": "r²SCAN+rVV10", "program": "dft", "known_error": "On layered crystals in our tests, it missed measured formation enthalpies by 0.08 eV per atom and volumes by 1.9% on average. Its competing phases and elements may have used any of our builds. Put on one zero, their energies agreed within 0.13 meV per atom in nine of ten, but about one magnetic run in fifty ended in another state."}, "notes": ["A learned potential took the relaxation's first steps, and DFT finished it. No distortion of lower symmetry was looked for, except any that an order of spins or orbitals brings, so the crystal may be unstable against one.", "The hull is built from a list of measured and predicted phases of these elements, in the same method. Most of those were relaxed by a learned potential and then loosely by DFT, which in a few left the potential's cell as it was.", "In our tests the cohesive energies of 22 transition metals missed by 0.4 eV per atom on average, and a compound carries its elements' errors in proportion.", "A label such as Se1 counts that element's sites, in the structure's order.", "Through its 6 Se, Ag shares edges with 3 Cr, and corners with 6 P. Through its 6 Se, Cr shares edges with 3 Ag, and corners with 6 P. Through its 3 Se, P shares corners with 3 Ag and 3 Cr.", "Our list of phases has no other structure of this formula, so none was compared.", "The relaxed crystal is itself among the listed phases, one from the Materials Project.", "Without a U, the gap in r²SCAN+rVV10 of a compound with moments on an open d shell can be several times too narrow.", "r²SCAN+rVV10 can choose the wrong magnetic order, or give one to a crystal that really has none."], "caution": "Some of these results are doubtful; see the notes after them.", "structure": {"cell": {"a": 6.32, "b": 10.955, "c": 7.023, "beta": 106.64}, "sites": [["Ag", "2a", 0, 0, 0], ["Cr", "2a", 0, 0.6656, 0], ["P", "4c", 0.0521, 0.3329, 0.1639], ["Se", "4c", 0.2192, 0.5093, 0.2534], ["Se", "4c", 0.2257, 0.6744, 0.7499], ["Se", "4c", 0.2442, 0.8143, 0.2503]], "relaxed_in": "r²SCAN+rVV10", "before_relaxation": {"source": "a calculated one from the Materials Project", "space_group": "C2", "cell": {"a": 6.381, "b": 11.052, "c": 7.351, "beta": 106.23}, "sites": [["Ag", "2a", 0, 0, 0], ["Cr", "2a", 0, 0.6668, 0], ["P", "4c", 0.0508, 0.3329, 0.1573], ["Se", "4c", 0.2135, 0.5116, 0.2418], ["Se", "4c", 0.2223, 0.6761, 0.7584], ["Se", "4c", 0.242, 0.8118, 0.2409]]}}, "values": {"formation_energy_eV_per_atom": -0.353, "energy_above_hull_meV_per_atom": 0, "cohesive_energy_eV_per_atom": 3.38, "band_gap_eV": 0.82, "gap_is_direct": false, "least_direct_gap_eV": 0.96, "density_g_per_cm3": 4.96, "volume_Å3_per_atom": 23.29, "magnetic_order": "ferromagnetic", "kind_of_order_is_decided_in_this_method": false, "net_moment_μB_per_formula_unit": 3.0, "dimensions_of_bonding": 2, "is_polar": true, "nearest_neighbours_Å": {"P–Se": 2.2, "Cr–Se": 2.56, "Ag–Se": 2.83}, "neighbours": {"Ag": "6 Se (2 at 2.83, 2 at 2.84 and 2 at 2.85 Å) [AgSe₆ octahedron, angles 88 to 95°]", "Cr": "6 Se (4 at 2.56 and 2 at 2.57 Å) [CrSe₆ octahedron, angles 81 to 102°]", "P": "3 Se (1 at 2.20 and 2 at 2.21 Å) and 1 P at 2.21 Å", "Se1": "1 P at 2.20 Å, 1 Cr at 2.57 Å and 1 Ag at 2.85 Å", "Se2": "1 P at 2.21 Å, 1 Cr at 2.56 Å and 1 Ag at 2.83 Å", "Se3": "1 P at 2.21 Å, 1 Cr at 2.56 Å and 1 Ag at 2.84 Å"}, "shortest_distances_of_other_pairs_Å": {"Ag–Cr": 3.64}, "lowest_mixture_of_other_formulas": [{"formula": "CrPSe4", "space_group": "C2/m", "share_of_atoms": 0.6, "formation_energy_eV_per_atom": -0.424, "structure_is_by_analogy": true}, {"formula": "Ag2PSe3", "space_group": "P2_12_12_1", "share_of_atoms": 0.3, "formation_energy_eV_per_atom": -0.162, "structure_is_from": "the Materials Project"}, {"formula": "PSe", "space_group": "P2_1/c", "share_of_atoms": 0.1, "formation_energy_eV_per_atom": -0.082, "structure_is_from": "the Materials Project"}], "energy_above_that_mixture_meV_per_atom": -42}, "notes_on_the_results": {"notes": ["Another state ties with parallel spins, which are shown by convention.", "The strongest bonds, judged by their lengths, form layers, and the shortest contact between those is Se–Se at 3.84 Å.", "The formation energy is relative to fcc Ag, antiferromagnetic bcc Cr, black P (measured enthalpies usually start from red P or else from white P, which lies higher) and trigonal Se.", "The magnetic order is undecided, since the lowest states are too close to rank with confidence.", "The gap depends on the order: in r²SCAN+rVV10 and on the same k-points, another state, with opposed spins and no net moment, has a gap that is 0.11 eV wider.", "The band gap is indirect, from the zone-boundary point k = (0, 1, 0) to a point near k = (0.23, 1, 0.37). Both edges of the gap belong to the majority spin. The least direct gap within one spin lies at a point near k = (0.31, 1, −0.3). Here k is in the reciprocal axes of the conventional cell."]}, "run_times": {"relaxation_and_ground_state": ["r²SCAN+rVV10 single point, 2 runs (10 atoms): 16 s (100 k-points, light settings) and 23 s (40 k-points, spin-polarised) on 4 vCPUs (AMD EPYC).", "r²SCAN+rVV10 single point, 14 runs (spin-polarised): from 9 s (10 atoms, 96 k-points, light settings) to 83 s (40 atoms, 32 k-points, light settings) on 16 vCPUs (AMD EPYC), summing to 5.9 min.", "r²SCAN+rVV10 relaxation, 5 runs (spin-polarised): from 24 s (10 atoms, 180 k-points, 2 steps) to 38 s (20 atoms, 96 k-points, 2 steps) on 16 vCPUs (AMD EPYC), summing to 2.4 min.", "r²SCAN+rVV10 single point with band energies, 4 runs (10 atoms, 192 k-points, spin-polarised): from 22 s (bands at 10 k-points) to 54 s (bands at 198 k-points) on 16 vCPUs (AMD EPYC), summing to 2.2 min.", "Together these used 2.8 vCPU-hours."]}}